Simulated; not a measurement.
{"formula": "Hg7O3Cl2", "space_group": "Pbcm", "property": "Bader charges", "method": {"name": "r²SCAN, with Bader's analysis of the density", "program": "our DFT code", "known_error": "In our tests on over 100 crystals, our DFT code's and VASP's mean charges of an element differed by 0.01 e in the median, and by about 0.3 e at most, in perchlorates, where our DFT code's match a calculation with all the electrons."}, "notes": ["Sites are numbered by element in the order of the structure's list, and are given only where an element's atoms differ by 0.05 e or more.", "A Bader charge is not an oxidation state: in a salt it's usually smaller, and in an alloy it also counts how the atoms share the space.", "Our own script averages the atoms' charges, and gives any maximum of the density on a bond between two like atoms of a non-metal or metalloid to those atoms.", "The values leave out spin–orbit coupling.", "The remaining notes are on the crystal's structure and ground state.", "The gap in r²SCAN is typically 20 to 30% too narrow, by our tests."], "structure": {"cell": {"a": 6.508, "b": 11.896, "c": 14.097}, "sites": [["Hg", "4a", 0, 0, 0], ["Hg", "4d", 0.1358, 0.0412, 0.25], ["Hg", "4d", 0.1521, 0.2572, 0.25], ["Hg", "8e", 0.324, 0.7091, 0.6304], ["Hg", "8e", 0.4696, 0.1163, 0.0809], ["O", "4d", 0.1453, 0.8661, 0.25], ["O", "8e", 0.2841, 0.5285, 0.5541], ["Cl", "4c", 0.0754, 0.25, 0], ["Cl", "4d", 0.3302, 0.4464, 0.25]], "relaxed_in": "r²SCAN", "starting_structure": "a measured one from the Crystallography Open Database"}, "values": {"mean_charges_e": {"Hg": 0.61, "O": -0.99, "Cl": -0.63}, "charges_of_unlike_sites_e": {"Hg1": 0.94, "Hg2": 0.55, "Hg3": 0.53, "Hg4": 0.55, "Hg5": 0.56, "Cl1": -0.67, "Cl2": -0.6}, "mean_basin_volumes_Å3": {"Hg": 25.1, "O": 12.7, "Cl": 29.4}}, "ground_state": {"method": "r²SCAN", "program": "our DFT code", "energy_above_hull_meV_per_atom": 0, "magnetic_order": "none"}, "run_times": {"this_property": ["Our DFT code, r²SCAN single point with Bader charges (48 atoms, 40 k-points): 68 s on 16 vCPUs (Intel Xeon)."]}}